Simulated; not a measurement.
{"material": "amorphous SiO₂/largely crystalline HfO₂ with an oxide layer of Pm", "family": "dipole layers between amorphous silica and largely crystalline hafnia", "design": {"dopant": "Pm", "codopant": null, "share": 50}, "added_cations_1e14_per_cm2": {"Pm": 7.26}, "method": "Learned potentials made this structure. NEP89 quenched the two films, and PET-MAD relaxed them, and then, with every mass set to 25 u, melted the middle of the stack at 5000 K, held it at 3200 K for 4.5 ps, cooled it to 1400 K in 9 ps and then to 100 K, and relaxed it. r²SCAN in our DFT code at 500 eV (PAW, Γ point, dipole correction) then relaxed it for up to 12 steps, towards 0.12 eV/Å. Atoms tagged 0 stayed where the potentials put them, and those tagged 2 moved as one body. The undoped stacks' and crystalline oxides' values were calculated beforehand in our DFT code, with the same PAW files. A threshold shift is the vacuum step of a blank, which is the same stack with a layer of HfO₂, less this stack's. The learned potential is poor for open 4f shells, so it melted La in place of Pm, and only the DFT relaxation tells the two apart. There Pm is trivalent, with its 4f electrons held in the core, so their levels are left out of the gap.", "check_against_measurements": "This method missed its check: for six elements, differences between mean shifts were 0.32 V off, where 0.25 was allowed and predicting no change gives 0.44. That supports a large change's direction, and not its size. The other quantities are unchecked. No measured shift was compared for Pm.", "limits": "There is no silicon channel, gate metal or fixed charge, and the layer was put at the interface by hand. The potentials have no explicit long-range electrostatics. PET-MAD's energies favour large dipoles more than r²SCAN's do, so it probably exaggerates differences between layers. The slab's free faces can set its gap. The melt's height is fixed by an assumed volume for each oxide, which the added thickness mostly repeats.", "note": "This is one small glass. Its step scatters from glass to glass by 0.6 to 1.2 V, depending on the layer, so only the mean of many is a prediction. A state's shares are as our DFT code divides it among the atoms, and another division would give other shares.", "caution": "Some of these results are doubtful; see the notes after them.", "zero_of_the_shifts": "The blank only adds HfO₂ to HfO₂, which should shift nothing, yet its vacuum step lies 0.26 ± 0.05 V from that of the stack with no layer, for an unknown cause. So the zero of these shifts is unsure by about that much, and those from the blank were mostly more negative than the measured ones.", "threshold_shift_of_all_cells_V": {"mean": -0.532, "standard_error": 0.08, "cells": 127, "mean_from_the_stack_with_no_layer": -0.267}, "r2SCAN": {"vacuum_step_hafnia_less_silica_eV": -2.143, "slab_gap_eV": 3.391, "highest_filled_state_shares": {"O": 0.95, "Si": 0.03, "Hf": 0.0, "Pm": 0.01}, "lowest_empty_state_shares": {"O": 0.43, "Si": 0.0, "Hf": 0.54, "Pm": 0.03}, "threshold_shift_V": 0.289, "largest_force_left_eV_per_angstrom": 0.903, "dopants": {"Pm": {"effective_coordination_number": 5.11, "oxygen_bond_angstrom": 2.366, "share_of_its_oxygens_on_Si": 0.44, "share_of_its_oxygens_on_Hf": 0.68}}, "Si_O_Si_bridges": 41, "oxygens_on_one_Si": 14, "O_O_bonds": 0}, "structure_from_the_learned_potentials": {"cell_angstrom": [10.5, 10.5, 29.0], "elements": "O O O O O O O O O O Si O O Si O Si O Si Si Si O O Si O Si Si O O O O O O O O O Si Si Si Si O O O O Si Si Si Si O O O O O O Si O Si Si Si O Si Si O O O Si O O O O O O O Hf O O Hf O O O Hf Hf O Hf O Hf Hf Hf Hf O Hf O O Hf O O O Hf Hf Hf O O O O O O O O O O O O Hf Hf O Hf Hf O O O Hf O O Hf O O O O O Hf O O O O O O Hf O O Hf O O O O Hf O Pm Pm O O Pm O O Pm Pm O O O Pm Pm O O O O Pm", "tags": "00000010100110011001011100111000000101111111001101010010101110101011111111121122221111221121212211222221111222121122121111112121212212212211222211111111111111111111", "positions_angstrom": [[5.554, 1.892, 6.183], [6.562, 4.452, 5.674], [10.26, 9.547, 7.62], [0.335, 1.472, 8.739], [4.855, 10.169, 7.547], [3.696, 0.195, 5.206], [7.719, 6.166, 12.596], [0.95, 10.071, 5.293], [3.634, 7.864, 16.923], [6.982, 8.707, 7.648], [5.445, 3.518, 6.477], [1.702, 5.953, 16.308], [4.629, 9.383, 12.708], [2.313, 3.588, 6.11], [0.058, 5.784, 7.886], [3.462, 7.191, 9.423], [2.557, 5.706, 12.322], [0.138, 5.9, 6.271], [1.889, 1.726, 8.342], [3.644, 5.365, 13.519], [4.656, 7.613, 8.452], [1.99, 7.177, 8.812], [3.292, 6.402, 16.21], [8.05, 3.683, 9.465], [2.177, 0.62, 5.666], [10.296, 10.442, 8.948], [6.832, 3.847, 11.768], [3.76, 1.155, 12.099], [8.63, 1.913, 11.517], [8.821, 9.131, 5.589], [3.919, 3.954, 6.019], [5.776, 3.847, 8.067], [0.394, 7.495, 5.921], [2.238, 0.575, 7.275], [6.264, 9.827, 5.407], [4.984, 8.654, 11.296], [7.304, 8.705, 6.034], [2.666, 2.038, 11.252], [0.691, 6.244, 9.297], [9.408, 4.292, 11.778], [8.79, 0.055, 9.667], [6.436, 5.642, 10.112], [3.486, 8.203, 10.733], [2.712, 4.922, 10.879], [7.601, 5.665, 6.117], [6.919, 4.729, 8.871], [8.457, 0.284, 11.25], [5.892, 7.42, 11.751], [7.612, 5.646, 7.739], [3.802, 5.723, 9.997], [9.173, 5.46, 5.67], [2.137, 9.971, 13.659], [2.057, 3.175, 7.658], [10.387, 9.056, 6.077], [0.797, 9.789, 10.029], [5.102, 0.3, 6.063], [6.316, 5.749, 11.762], [5.566, 8.991, 8.413], [1.339, 4.911, 10.048], [3.587, 0.022, 13.283], [8.24, 3.411, 11.04], [7.103, 7.134, 5.58], [5.137, 5.271, 12.849], [1.957, 2.213, 5.244], [8.851, 5.109, 13.102], [1.336, 4.87, 5.76], [5.649, 9.404, 9.992], [10.19, 5.762, 13.724], [1.297, 2.078, 12.062], [10.365, 7.035, 10.392], [2.742, 1.572, 9.701], [7.052, 0.027, 12.036], [8.21, 1.215, 16.486], [9.758, 4.784, 16.268], [8.352, 7.291, 20.096], [1.474, 7.247, 22.261], [3.251, 3.959, 14.217], [7.999, 4.467, 19.822], [8.473, 5.882, 23.737], [10.224, 4.582, 23.366], [4.976, 1.998, 22.264], [4.976, 5.879, 23.733], [10.08, 4.486, 20.062], [5.061, 1.855, 20.038], [3.279, 4.607, 19.779], [10.056, 6.764, 15.581], [6.722, 9.831, 23.363], [6.726, 4.586, 23.364], [8.377, 1.766, 20.131], [10.199, 7.858, 19.14], [6.722, 8.358, 21.971], [5.401, 4.451, 19.539], [1.473, 1.996, 22.265], [1.485, 4.27, 20.491], [1.472, 8.687, 23.786], [8.471, 0.629, 23.741], [3.733, 3.176, 16.123], [10.2, 1.002, 19.445], [10.221, 9.833, 23.364], [3.224, 3.108, 21.98], [10.224, 3.108, 21.978], [8.47, 8.688, 23.783], [4.977, 3.438, 23.79], [7.036, 0.05, 17.695], [4.595, 9.783, 19.018], [5.104, 7.396, 20.104], [2.84, 3.458, 18.178], [4.97, 0.629, 23.736], [10.224, 8.358, 21.974], [3.223, 8.36, 21.974], [1.555, 1.492, 20.075], [8.473, 7.246, 22.259], [3.238, 8.166, 19.018], [10.39, 8.121, 17.182], [4.972, 7.247, 22.259], [3.225, 4.582, 23.366], [3.976, 1.355, 17.22], [1.474, 5.878, 23.734], [3.577, 6.618, 14.582], [6.653, 6.107, 19.574], [9.435, 9.83, 12.15], [9.697, 1.234, 15.014], [3.323, 0.949, 19.098], [1.461, 7.835, 20.093], [8.474, 3.439, 23.791], [2.152, 9.896, 18.368], [10.221, 5.83, 21.778], [6.783, 6.499, 17.723], [8.474, 1.996, 22.266], [10.335, 3.058, 18.649], [1.473, 3.436, 23.794], [3.216, 0.58, 21.78], [9.853, 0.649, 17.499], [3.224, 5.831, 21.78], [10.219, 0.58, 21.781], [6.772, 2.908, 19.393], [4.973, 8.687, 23.787], [6.721, 0.581, 21.78], [0.85, 4.226, 17.289], [9.381, 9.654, 19.573], [1.47, 0.628, 23.738], [6.725, 5.831, 21.776], [6.726, 3.109, 21.977], [3.222, 9.834, 23.364], [7.098, 0.226, 15.055], [0.894, 8.552, 11.809], [0.302, 2.954, 13.88], [4.28, 5.125, 16.537], [3.009, 6.188, 18.779], [6.938, 9.658, 19.779], [10.46, 5.81, 18.705], [8.133, 6.976, 15.279], [5.143, 10.004, 16.432], [7.967, 8.833, 13.666], [3.366, 3.507, 11.215], [5.624, 3.022, 15.381], [8.256, 3.954, 14.1], [0.786, 10.082, 15.88], [7.028, 4.956, 16.061], [1.59, 2.906, 15.946], [4.323, 0.703, 14.552], [10.266, 8.511, 14.49], [7.383, 2.822, 17.493], [6.171, 2.053, 13.383]]}, "structure_after_r2SCAN": {"cell_angstrom": [10.5, 10.5, 29.0], "elements": "O O O O O O O O O O Si O O Si O Si O Si Si Si O O Si O Si Si O O O O O O O O O Si Si Si Si O O O O Si Si Si Si O O O O O O Si O Si Si Si O Si Si O O O Si O O O O O O O Hf O O Hf O O O Hf Hf O Hf O Hf Hf Hf Hf O Hf O O Hf O O O Hf Hf Hf O O O O O O O O O O O O Hf Hf O Hf Hf O O O Hf O O Hf O O O O O Hf O O O O O O Hf O O Hf O O O O Hf O Pm Pm O O Pm O O Pm Pm O O O Pm Pm O O O O Pm", "tags": "00000010100110011001011100111000000101111111001101010010101110101011111111121122221111221121212211222221111222121122121111112121212212212211222211111111111111111111", "positions_angstrom": [[5.554, 1.892, 6.183], [6.562, 4.452, 5.674], [10.26, 9.547, 7.62], [0.335, 1.472, 8.739], [4.855, 10.169, 7.547], [3.696, 0.195, 5.206], [7.936, 6.324, 12.3], [0.95, 10.071, 5.293], [4.239, 7.652, 16.729], [6.982, 8.707, 7.648], [5.445, 3.518, 6.477], [2.248, 5.761, 16.156], [4.701, 9.475, 12.732], [2.313, 3.588, 6.11], [0.058, 5.784, 7.886], [3.473, 7.21, 9.445], [2.766, 5.484, 12.347], [0.138, 5.9, 6.271], [1.889, 1.726, 8.342], [4.028, 5.202, 13.358], [4.656, 7.613, 8.452], [2.003, 7.174, 8.847], [3.83, 6.172, 16.067], [8.059, 3.653, 9.364], [2.177, 0.62, 5.666], [10.296, 10.442, 8.948], [6.944, 3.286, 11.606], [3.771, 1.13, 12.073], [9.046, 1.824, 11.316], [8.821, 9.131, 5.589], [3.919, 3.954, 6.019], [5.776, 3.847, 8.067], [0.394, 7.495, 5.921], [2.238, 0.575, 7.275], [6.264, 9.827, 5.407], [4.977, 8.8, 11.281], [7.304, 8.705, 6.034], [2.725, 2.056, 11.19], [0.73, 6.185, 9.298], [9.466, 4.273, 11.49], [8.754, -0.002, 9.579], [6.491, 5.688, 10.083], [3.516, 8.218, 10.785], [2.837, 4.858, 10.833], [7.601, 5.665, 6.117], [6.919, 4.729, 8.871], [8.534, 0.287, 11.172], [6.063, 7.692, 11.73], [7.612, 5.646, 7.739], [3.881, 5.764, 10.008], [9.173, 5.46, 5.67], [2.104, 9.864, 13.457], [2.057, 3.175, 7.658], [10.387, 9.056, 6.077], [0.763, 9.785, 10.046], [5.102, 0.3, 6.063], [6.454, 6.103, 11.619], [5.566, 8.991, 8.413], [1.452, 4.872, 10.024], [3.54, 0.015, 13.271], [8.36, 3.212, 10.887], [7.103, 7.134, 5.58], [5.445, 5.336, 12.576], [1.957, 2.213, 5.244], [9.047, 5.215, 12.75], [1.336, 4.87, 5.76], [5.623, 9.5, 9.965], [10.388, 5.901, 13.321], [1.409, 2.229, 12.038], [10.387, 6.928, 10.406], [2.747, 1.49, 9.684], [7.114, 0.193, 11.975], [8.247, 1.173, 16.136], [10.226, 4.65, 15.73], [8.784, 7.087, 19.746], [1.902, 7.01, 21.896], [4.03, 3.692, 13.922], [8.426, 4.143, 19.568], [8.901, 5.645, 23.372], [10.652, 4.346, 23.001], [5.404, 1.761, 21.899], [5.404, 5.642, 23.368], [10.495, 4.276, 19.668], [5.396, 1.672, 19.782], [3.71, 4.301, 19.406], [10.126, 6.687, 15.255], [7.15, 9.594, 22.998], [7.154, 4.349, 22.999], [8.807, 1.523, 19.789], [10.623, 7.655, 18.765], [7.15, 8.122, 21.606], [5.843, 4.162, 19.132], [1.901, 1.76, 21.9], [1.908, 4.064, 20.119], [1.9, 8.45, 23.421], [8.9, 0.392, 23.375], [4.066, 2.828, 15.862], [10.551, 0.822, 19.026], [10.65, 9.596, 22.999], [3.653, 2.871, 21.614], [10.652, 2.872, 21.613], [8.899, 8.451, 23.418], [5.405, 3.202, 23.425], [7.146, 0.425, 17.74], [5.072, 9.504, 18.808], [5.606, 7.142, 19.765], [3.146, 3.41, 17.699], [5.398, 0.392, 23.371], [10.652, 8.121, 21.609], [3.652, 8.123, 21.609], [1.919, 1.296, 19.743], [8.901, 7.01, 21.894], [3.724, 7.875, 18.792], [10.702, 7.999, 16.799], [5.401, 7.01, 21.894], [3.653, 4.346, 23.001], [4.252, 1.196, 17.189], [1.902, 5.641, 23.369], [4.043, 6.424, 14.436], [7.129, 5.791, 19.232], [9.376, 9.681, 12.019], [9.696, 1.202, 14.662], [3.701, 0.586, 19.023], [1.865, 7.499, 19.753], [8.902, 3.203, 23.425], [2.585, 9.567, 18.207], [10.649, 5.593, 21.413], [7.388, 6.15, 17.408], [8.902, 1.759, 21.9], [10.772, 2.863, 18.267], [1.901, 3.199, 23.428], [3.644, 0.344, 21.414], [9.964, 0.533, 17.118], [3.652, 5.595, 21.414], [10.647, 0.343, 21.415], [7.17, 2.581, 18.973], [5.401, 8.45, 23.422], [7.149, 0.344, 21.414], [1.249, 4.092, 16.861], [9.754, 9.447, 19.165], [1.899, 0.391, 23.373], [7.153, 5.594, 21.411], [7.154, 2.872, 21.611], [3.65, 9.597, 22.999], [7.23, -0.292, 15.094], [0.798, 8.477, 11.747], [0.2, 2.996, 13.736], [4.827, 4.851, 16.244], [3.557, 5.931, 18.475], [7.396, 9.438, 19.488], [10.788, 5.616, 18.3], [8.236, 6.83, 14.962], [5.351, 9.925, 16.378], [7.955, 8.75, 13.516], [3.551, 3.441, 11.02], [6.113, 2.489, 15.254], [8.466, 4.115, 13.805], [0.71, 10.023, 15.452], [7.252, 4.689, 15.743], [1.908, 2.778, 15.456], [4.157, 0.695, 14.602], [10.264, 8.466, 14.176], [7.896, 2.927, 17.14], [5.961, 1.989, 12.999]]}, "notes_on_the_results": {"known_limit": "Where our DFT code holds a lanthanide's 4f shell in the core, it uses pslibrary's PAW files with an added f projector. That projector was set by agreement with VASP, so a repeat in VASP isn't wholly independent. "}, "run_times": ["melt and quench of 2 cells with the learned potential PET-MAD, 64 runs (164 atoms): 2,072 to 5,028 s each on 4 vCPUs (AMD EPYC, Intel Xeon).", "r²SCAN relaxation in our DFT code, 128 runs (164 atoms): 156 to 1,005 s each on 16 vCPUs (AMD EPYC, Intel Xeon).", "HSE06 single point in our DFT code, 4 runs (164 atoms): 430 to 716 s each on 16 vCPUs (AMD EPYC, Intel Xeon)."]}